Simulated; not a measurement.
{"formula": "Nb0.5Cr0.5", "space_group": "Im-3m", "property": "random alloy", "of": {"alloy": "Nb1-xCrx", "x": 0.5}, "method": {"name": "r²SCAN on a special quasirandom cell of 60 atoms, at 0 K and without the entropy of mixing", "program": "The DFT code, and icet 4.0 for the arrangement", "known_error": "In our tests on six alloys of two metals, the mixing energy missed the measured or fitted one by 17 meV per atom on average, and by 48 in Cu–Au; but only one of those (Fe–V) had Cr, Fe or Co, and in other tests the formation energies of several compounds of these metals were 100 to 200 meV per atom off."}, "notes": ["The cell's spins were started in the antiferromagnetic order that was found for Cr. No other start was tried, so a lower state may exist, and a real alloy's spins may be disordered. The mixing energy is taken from each end member's own lowest state, which for Nb has no moments.", "In our tests on metals, r²SCAN made strong magnets' moments 14% too large on average, and gave moments to many that have no magnetic order, which can also shift a mixing energy.", "The distances are means over each shared site's 8 nearest atoms.", "The formation energy is relative to bcc Nb and antiferromagnetic bcc Cr.", "Our list of phases has no other structure of this formula, so none was compared.", "r²SCAN puts the magnetic metals Cr, Fe and Co too low in energy beside many of their compounds, so one that has been made can seem unstable, most of all where that element is among its competing phases. In our tests, the formation energies of CoSb, Co₂P, Zr₂Co, HfCo₂, FeGe, FeSi and Cr₃Si lay about 0.1 to 0.2 eV per atom above measured ones, but those of Pt's alloys with Cr or Fe (CrPt₃, FePt, FePt₃ and Fe₃Pt) lay about as far below."], "structure": {"cell": {"a": 3.149}, "sites": [[{"Nb": 0.5, "Cr": 0.5}, "2a", 0, 0, 0]], "relaxed_in": "r²SCAN", "starting_structure": "one between the relaxed Nb and Cr, both begun in the structure of Nb, which is a measured one from the Crystallography Open Database"}, "values": {"mixing_energy_meV_per_atom": 194.1, "interaction_parameter_eV_per_shared_site": 0.777, "formation_energy_eV_per_atom": 0.194, "net_spin_moment_μB_per_atom": null, "mean_sizes_of_spin_moments_in_atomic_spheres_μB": {"Nb": 0.28, "Cr": 2.32}, "density_g_per_cm3": 7.7, "volume_Å3_per_atom": 15.62, "volume_above_vegards_law_percent": 1.7, "mean_nearest_neighbour_distances_Å": {"Nb–Nb": 2.77, "Nb–Cr": 2.73, "Cr–Cr": 2.68}}, "ground_state": {"method": "r²SCAN", "program": "dft", "energy_above_hull_meV_per_atom": 194}, "notes_on_the_results": {"notes": ["The mixing energy takes the end members on the cell's own k-points, and would be 194.4 meV per atom with them on their usual meshes. In our tests on small cells of metals, the k-points left errors of up to 4 meV per atom in the mixing energy.", "The cell's net moment of 0.07 μB per atom doesn't count as a value, since it depends on how this one arrangement shares the atoms between the two directions of spin.", "The structure is the supercell's average, in Nb's symmetry, and the atoms lie up to 0.13 Å from its sites. A learned potential took the relaxation's first steps, and DFT finished it."]}, "run_times": {"this_property": ["r²SCAN single point, 25 runs: from 1 s (1 atom, 8×8×8 k-mesh, spin-polarised) to 2.5 min (2 atoms, 3,000 k-points, spin-polarised) on 4 vCPUs, summing to 5.1 min.", "r²SCAN single point (60 atoms, 100 k-points, spin-polarised): 22 min on 32 vCPUs (AMD EPYC).", "r²SCAN relaxation, 6 runs: from 4 s (1 atom, 20×20×20 k-mesh, 4 steps) to 36 s (2 atoms, 8,788 k-points, spin-polarised, 5 steps) on 4 vCPUs (AMD EPYC), summing to 74 s.", "r²SCAN relaxation (60 atoms, 48 k-points, spin-polarised, 7 steps): 2.8 h on 16 vCPUs (AMD EPYC).", "r²SCAN single point with band energies, 4 runs: from 3 s (1 atom, 14×14×14 k-mesh, bands at 376 k-points) to 8 s (2 atoms, 8,788 k-points, bands at 819 k-points, spin-polarised) on 4 vCPUs, summing to 21 s.", "The learned potential PET-OMat, first guess at the structure, which DFT may not use (1 atom): 13 s on 4 vCPUs (Intel Xeon).", "The learned potential PET-OMat, relaxations of the shaken end members, with the choice of their supercell (60 atoms): 21 s on 4 vCPUs (Intel Xeon).", "icet and the learned potential PET-OMat, search for a special quasirandom structure, and its relaxation to start DFT from (60 atoms): 21 s on 4 vCPUs (Intel Xeon).", "Together these used 57 vCPU-hours.", "Its runs, timed or not, include those on its pure end members."]}}